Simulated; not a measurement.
{"formula": "YbC2", "space_group": "I4/mmm", "property": "optical response and colour of a metal", "method": {"name": "r²SCAN", "program": "dft", "known_error": "In our tests on 21 metals, its reflectance near 633 nm missed the measured one by 4 percentage points in the median, but by 19 to 28 in copper, TiN and AuAl₂, and in an earlier test by 38 in VN."}, "notes": ["The spectrum is that of independent particles, without local fields or spin–orbit coupling. The free electrons' damping isn't calculated, but taken as 0.1 eV. The transitions between bands are smeared by 0.1 eV, and their lifetimes, which would smooth peaks and dips, are left out.", "A reflectance is a flat surface's at normal incidence, and the colour is that of its mirror reflection in daylight. They and ε are means over polarisations. The film is free-standing and has that mean ε, and the sunlight is AM1.5G. The sphere is far smaller than the wavelength, and a value for a range is a mean over photon energy. The dip is the lowest clear local minimum from 390 to 750 nm, and its place is only rough.", "These are the figures of the magnetic order that is given, and can change much with that order. The plasma energy and colour can be far off if the moments are false. Correlation, which makes the electrons of a narrow f band heavier, is left out, so the real plasma energies are probably lower. r²SCAN misplaces the f levels of Yb, so the transitions from or to them are unreliable.", "The lowest plasmon is taken as the first energy at which ε₁ rises through zero with an ε₂ under 2, or under 5 if that zero is sharp. The strongest peak of energy loss can lie far higher. Over 8 eV ε₁ often grazes zero, so the plasmon can be many eV wide, and another zero could have counted. Its energy hasn't been tested against measurement.", "The remaining notes are on the crystal's structure and ground state.", "r²SCAN binds trivalent Yb too weakly, by about 0.6 eV for each Yb atom beyond its usual error, and divalent YbCl₂ by 0.4, in our tests against measurement. It also puts Yb's filled 4f levels too high, which narrows the gap of a compound of divalent Yb or closes it."], "caution": "The crystal's structure or ground state is in some doubt; see the notes after the results.", "values": {"unscreened_plasma_energy_of_free_electrons_eV": 2.89, "least_unscreened_plasma_energy_over_polarisations_eV": 2.63, "polarisation_of_plasmon_and_onset": "along c", "lowest_plasmon_eV": 15.62, "interband_onset_eV": null, "reflectance_percent": {"450 nm": 14, "550 nm": 29, "633 nm": 40, "650 nm": 42}, "permittivity_at_633_nm": {"ε1": -1.7, "ε2": 4.7}, "dip_in_reflectance": {"wavelength_nm": 400, "reflectance_percent": 11}, "interband_ε2": {"0.5 eV": 17, "0.75 eV": 15, "1 eV": 17, "1.25 eV": 16, "1.5 eV": 8.9, "2 eV": 4.4, "3 eV": 2.0, "5 eV": 3.3}, "plasmonic_quality_−ε1/ε2_at_633_nm": 0.37, "colour_CIELAB": {"L*": 61, "a*": 6, "b*": 27, "C*": 27}, "sunlight_absorbed_by_an_opaque_piece_percent": 58, "daylight_through_a_10_nm_film_percent": 68, "width_of_hyperbolic_range_eV": 0.0, "absorption_of_a_small_sphere_in_water_um2_per_um3": {"400 to 700 nm": 31, "700 to 1350 nm": 13}, "mean_interband_ε2_from_800_to_2500_nm": 15}, "structure": {"cell": {"a": 3.682, "c": 6.177}, "sites": [["Yb", "2a", 0, 0, 0], ["C", "4e", 0, 0, 0.397]], "relaxed_in": "r²SCAN", "starting_structure": "a calculated one from the Materials Project"}, "ground_state": {"method": "r²SCAN", "program": "dft", "energy_above_hull_meV_per_atom": 3, "magnetic_order": "ferromagnetic", "kind_of_order_is_decided_in_this_method": false}, "notes_on_the_results": {"notes": ["The free electrons' plasma energy is 2.89 eV (2.6 across c and 3.3 along c). The plasmon is given for light polarised along c, where the crystal conducts best. That polarisation's ε₁ first rises through zero at 2.46 eV, but with an ε₂ of 2.8 that is too damped to count as a plasmon. With such a loss a zero counts only if its width is under a fifth of its energy, and this one's width is 1.16 eV. The lowest zero that is sharp, or has little loss, is the plasmon at 15.62 eV.", "Up to 8 eV, the mean ε₂ of the transitions between bands has a local peak of 20 at 1.1 eV. For light polarised along c, the ε₂ of the transitions between bands is already over 1 at 0.3 eV, the lowest energy that is looked at, so no onset is given. A clear window, in which it stays under 1 just above the plasmon, is looked for only where the plasmon lies under 5 eV.", "At 633 nm, by axis, ε is −1.1 + 4.7i across c and −3.1 + 4.8i along c. Depending on the polarisation, it reflects 36% across c and 49% along c, a contrast of 13 points.", "Between 0.5 and 5 eV, a small sphere of it in water absorbs with its most prominent peak at 2.10 eV, where its cross-section for each volume is 40 μm² per μm³ and ε is −2.1 + 4.0i for the polarisation that absorbs most. The sphere's plasmon needs ε₁ near −3.5 and a small ε₂.", "From 0.73 eV to 1.14 eV, ε₁ is negative for one polarisation and positive for another, and that is the widest of several such stretches. But to count as hyperbolic it has to be larger in size than ε₂ in both, and no such range is 0.05 eV wide. Within that stretch it comes nearest at 0.94 eV, where ε is 5.2 + 15i across c and −7.5 + 21i along c.", "The remaining notes are on the crystal's structure and ground state.", "The magnetic order is undecided, since the lowest states are too close to rank with confidence. DFT often gives a metal weak moments that the real one lacks, so this one's may not be real.", "Spin–orbit coupling takes the ground state's density of states at the Fermi level from 1.06 to 1.80 per eV per atom. So large a change may come from a sharp peak, and is then unreliable.", "Spin–orbit coupling takes the ground state's largest spin moment from 0.28 to 0.17 μB."]}, "run_times": {"this_property": ["r²SCAN single point with independent-particle optics (3 atoms, 5,488 k-points, 19 empty bands, spin-polarised): 14 min on 4 vCPUs (AMD EPYC)."]}}